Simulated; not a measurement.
{"formula": "C5H7ClN2O3S", "space_group": "P2_1/c", "property": "effective masses", "method": {"name": "r²SCAN+rVV10 without spin–orbit coupling or phonons, as the bare bands' conductivity masses, averaged over each edge's carriers at 300 K", "program": "The DFT code and BoltzTraP2 26.3.1"}, "notes": ["A carrier's mass is the harmonic mean over directions.", "The distance to the next band is the least at one k-point, among the states within 0.1 eV of the edge.", "A density-of-states mass gives the effective density of states at 300 K, and can lie under the conductivity mass where a band isn't parabolic.", "Values are capped at 50 mₑ. A heavier mass is only rough, and the interpolation's noise can make it far too light.", "Coordinates of k are in the reciprocal axes of the conventional cell.", "The remaining notes are on the crystal's structure and ground state.", "In a crystal of molecules, the gap in r²SCAN+rVV10 was typically 35 to 45% narrower than by G₀W₀ in our tests."], "structure": {"cell": {"a": 8.317, "b": 7.552, "c": 13.104, "beta": 97.87}, "sites": [["C", "4e", 0.01, 0.2417, 0.0218], ["C", "4e", 0.0626, 0.0936, 0.1835], ["C", "4e", 0.1005, 0.5492, 0.3267], ["C", "4e", 0.121, 0.1923, 0.1064], ["C", "4e", 0.2001, 0.604, 0.4145], ["H", "4e", 0.0525, 0.1819, 0.4606], ["H", "4e", 0.1503, 0.0267, 0.7683], ["H", "4e", 0.3283, 0.5706, 0.4248], ["H", "4e", 0.3235, 0.7473, 0.087], ["H", "4e", 0.4188, 0.5848, 0.1606], ["H", "4e", 0.4799, 0.7048, 0.682], ["H", "4e", 0.4842, 0.191, 0.4252], ["O", "4e", 0.3373, 0.1522, 0.5148], ["O", "4e", 0.3665, 0.1353, 0.7012], ["O", "4e", 0.4194, 0.0854, 0.1187], ["N", "4e", 0.1468, 0.6985, 0.4894], ["N", "4e", 0.4342, 0.7057, 0.1268], ["S", "4e", 0.3294, 0.2497, 0.6101], ["Cl", "4e", 0.1871, 0.0248, 0.2924]], "relaxed_in": "r²SCAN+rVV10", "starting_structure": "a measured one from the Crystallography Open Database"}, "values": {"electron_mass_mₑ": 9.9, "electron_masses_by_direction_mₑ": {"along c": 5.5, "along b": 9.2, "normal to the bc plane": "over 50"}, "electron_density_of_states_mass_mₑ": 9.3, "effective_density_of_conduction_states_at_300_K_per_cm3": 7.1e+20, "conduction_bottom_at": "zone-boundary point k = (0.5, 0, 0)", "distance_to_the_next_conduction_band_eV": 0.0, "hole_mass_mₑ": 28, "hole_masses_by_direction_mₑ": {"at 2° from the normal to the bc plane": 15, "along b": 36, "at 2° from c": "over 50"}, "hole_density_of_states_mass_mₑ": 15, "effective_density_of_valence_states_at_300_K_per_cm3": 1.4e+21, "valence_top_at": "zone-boundary point k = (0.5, 0, 0)", "distance_to_the_next_valence_band_eV": 0.0}, "ground_state": {"method": "r²SCAN+rVV10", "program": "dft", "energy_above_hull_meV_per_atom": 218, "magnetic_order": "none"}, "notes_on_the_results": {"notes": ["Electrons, whose edge lies at the zone-boundary point k = (0.5, 0, 0): 5.45 mₑ along c, 9.24 along b and 100 normal to the bc plane, with a harmonic mean of 9.95. Their density-of-states mass, with all bands and valleys, is 9.25 mₑ. At the edge's own wavevector, the next band lies 0.13 eV higher. Among the states within 0.1 eV of the edge, that vertical distance falls to zero.", "Holes, whose edge lies at the zone-boundary point k = (0.5, 0, 0): 15.3 mₑ at 2° from the normal to the bc plane, 36.0 along b and 80 at 2° from c, with a harmonic mean of 28.4. Their density-of-states mass, with all bands and valleys, is 14.7 mₑ. At the edge's own wavevector, the next band lies 0.02 eV lower. Among the states within 0.1 eV of the edge, that vertical distance falls to zero."], "on_the_method": {"known_error": "We have no test on crystals of molecules or on bands as narrow as its electrons' and holes', whose masses depend strongly on the functional, and whose real carriers often hop as small polarons."}}, "run_times": {"this_property": ["r²SCAN+rVV10 single point with band energies, 6 runs (76 atoms, 12 k-points): from 6 s (bands at 1 k-point) to 3.1 min (bands at 320 k-points) on 16 vCPUs, summing to 7.0 min.", "BoltzTraP2, band interpolation and Boltzmann transport (76 atoms, 20 bands, 270 irreducible k-points): 6 s on 4 vCPUs (AMD EPYC).", "Together these used 1.9 vCPU-hours."]}}